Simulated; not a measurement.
{"formula": "Ba11P10", "space_group": "I4/mmm", "property": "electric field gradients and quadrupole couplings", "method": {"name": "r²SCAN+rVV10", "program": "dft", "known_error": "These runs use's own PAW data, which differ from the ground state's."}, "notes": ["The gradients are for atoms at rest. Vzz is the tensor's principal value of largest size. A coupling is the size of eQVzz/h, for the isotope's tabulated quadrupole moment Q (Stone, IAEA, INDC(NDS)-0833, 2021). A site's number counts its element's sites in the structure's order."], "caution": "Some of these results are doubtful; see the notes after them.", "structure": {"cell": {"a": 12.021, "c": 17.903}, "sites": [["Ba", "4e", 0, 0, 0.3391], ["Ba", "8h", 0.1629, 0.1629, 0], ["Ba", "16n", 0, 0.255, 0.1879], ["Ba", "16n", 0, 0.3223, 0.3972], ["P", "4d", 0, 0.5, 0.25], ["P", "4e", 0, 0, 0.1191], ["P", "8h", 0.4038, 0.4038, 0], ["P", "8i", 0.3573, 0, 0], ["P", "16m", 0.2162, 0.2162, 0.3047]], "relaxed_in": "r²SCAN+rVV10", "starting_structure": "a guess, made by putting other elements into another crystal's structure, and relaxing or resizing it with learned potentials"}, "values": {"sites": {"Ba1": {"Vzz_1e21_V_per_m2": -5.94, "asymmetry": 0.0, "Vzz_axis": "along c", "isotope": "137Ba", "quadrupole_coupling_size_MHz": 33.9, "highest_NQR_line_MHz": 16.9}, "Ba2": {"Vzz_1e21_V_per_m2": -21.4, "asymmetry": 0.16, "Vzz_axis": "at right angles to c (towards a neighbouring P)", "isotope": "137Ba", "quadrupole_coupling_size_MHz": 122, "highest_NQR_line_MHz": 61.3}, "Ba3": {"Vzz_1e21_V_per_m2": -9.37, "asymmetry": 0.81, "Vzz_axis": "towards a neighbouring P", "isotope": "137Ba", "quadrupole_coupling_size_MHz": 53.5, "highest_NQR_line_MHz": 29.5}, "Ba4": {"Vzz_1e21_V_per_m2": 9.9, "asymmetry": 0.17, "Vzz_axis": "towards a neighbouring P", "isotope": "137Ba", "quadrupole_coupling_size_MHz": 56.5, "highest_NQR_line_MHz": 28.4}, "P1": {"Vzz_1e21_V_per_m2": 2.43, "asymmetry": 0.0}, "P2": {"Vzz_1e21_V_per_m2": 2.45, "asymmetry": 0.0}, "P3": {"Vzz_1e21_V_per_m2": -12.4, "asymmetry": 0.47}, "P4": {"Vzz_1e21_V_per_m2": 2.12, "asymmetry": 0.45}, "P5": {"Vzz_1e21_V_per_m2": 9.26, "asymmetry": 0.53}}}, "ground_state": {"method": "r²SCAN+rVV10", "program": "dft", "energy_above_hull_meV_per_atom": 62, "magnetic_order": "none"}, "notes_on_the_results": {"notes": ["At P1, P2, P3, P4 and P5, a coarser mesh of k-points may change the gradient by up to a quarter, or by 0.04 × 10²¹ V/m² where it is small.", "Where the asymmetry is near 1, Vzz's sign and axis say little.", "The remaining notes are on the crystal's structure and ground state.", "Another structure of this formula, one built by analogy with a form of Ba₁₁Sb₁₀, in space group Immm, lies 45 meV per atom below the crystal.", "The ground state's Fermi level lies about 0.2 eV below a gap of about 0.5 eV, with 4 holes between them for every 42 atoms."]}, "run_times": {"this_property": ["r²SCAN+rVV10 single point with electric field gradients (42 atoms, 75 k-points): 74 s on 4 vCPUs (Intel Xeon).", "r²SCAN+rVV10 single point with electric field gradients on a coarser k-mesh as a check (42 atoms, 3×3×3 k-mesh): 48 s on 4 vCPUs (Intel Xeon).", "Together these used 8.1 vCPU-minutes."]}}